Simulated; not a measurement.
{"formula": "Y3Au4Si2", "space_group": "C2/m", "property": "optical response and colour of a metal", "method": {"name": "r²SCAN", "program": "dft", "known_error": "In our tests on 21 metals, its reflectance near 633 nm missed the measured one by 4 percentage points in the median, but by 19 to 28 in copper, TiN and AuAl₂, and in an earlier test by 38 in VN."}, "notes": ["The spectrum is that of independent particles, without local fields or spin–orbit coupling. The free electrons' damping isn't calculated, but taken as 0.1 eV. The transitions between bands are smeared by 0.1 eV, and their lifetimes, which would smooth peaks and dips, are left out.", "A reflectance is a flat surface's at normal incidence, and the colour is that of its mirror reflection in daylight. They and ε are means over polarisations. The film is free-standing and has that mean ε, and the sunlight is AM1.5G. The sphere is far smaller than the wavelength, and a value for a range is a mean over photon energy.", "r²SCAN puts the filled d bands of Au too high, so any transitions from them begin too low, in a true metal by some tenths of an eV.", "The lowest plasmon is taken as the first energy at which ε₁ rises through zero with an ε₂ under 2, or under 5 if that zero is sharp. The strongest peak of energy loss can lie far higher. Over 8 eV ε₁ often grazes zero, so the plasmon can be many eV wide, and another zero could have counted. Its energy hasn't been tested against measurement."], "structure": {"cell": {"a": 10.719, "b": 4.365, "c": 8.608, "beta": 110.95}, "sites": [["Y", "2a", 0, 0, 0], ["Y", "4i", 0.3352, 0, 0.3361], ["Au", "4i", 0.0579, 0, 0.3799], ["Au", "4i", 0.2864, 0, 0.9305], ["Si", "4i", 0.3937, 0, 0.7205]], "relaxed_in": "r²SCAN", "starting_structure": "a calculated one from the Alexandria database"}, "values": {"unscreened_plasma_energy_of_free_electrons_eV": 3.33, "least_unscreened_plasma_energy_over_polarisations_eV": 2.69, "polarisation_of_plasmon_and_onset": "in the direction in which the crystal conducts best", "lowest_plasmon_eV": 13.06, "interband_onset_eV": null, "reflectance_percent": {"450 nm": 41, "550 nm": 53, "633 nm": 58, "650 nm": 59}, "permittivity_at_633_nm": {"ε1": -5.2, "ε2": 15}, "interband_ε2": {"0.5 eV": 36, "0.75 eV": 51, "1 eV": 45, "1.25 eV": 31, "1.5 eV": 26, "2 eV": 15, "3 eV": 7.4, "5 eV": 9.3}, "plasmonic_quality_−ε1/ε2_at_633_nm": 0.34, "colour_CIELAB": {"L*": 78, "a*": 1, "b*": 13, "C*": 13}, "sunlight_absorbed_by_an_opaque_piece_percent": 43, "daylight_through_a_10_nm_film_percent": 34, "width_of_hyperbolic_range_eV": 0.0, "absorption_of_a_small_sphere_in_water_um2_per_um3": {"400 to 700 nm": 24, "700 to 1350 nm": 4.8}, "mean_interband_ε2_from_800_to_2500_nm": 38}, "ground_state": {"method": "r²SCAN", "program": "dft", "energy_above_hull_meV_per_atom": 31, "magnetic_order": "none"}, "notes_on_the_results": {"notes": ["The free electrons' plasma energy is 3.33 eV (3.7 at 33° from a, 3.6 along b and 2.7 at 54° from c). The plasmon is given for light polarised in the direction in which the crystal conducts best. That polarisation's ε₁ first rises through zero at 0.66 eV, but with an ε₂ of 35 that is too damped to count as a plasmon. The lowest zero that is sharp, or has little loss, is the plasmon at 13.06 eV.", "Up to 8 eV, the mean ε₂ of the transitions between bands has local peaks of 51 at 0.8 eV and 9.8 at 4.7 eV. For light polarised in the direction in which the crystal conducts best, the ε₂ of the transitions between bands is already over 1 at 0.3 eV, the lowest energy that is looked at, so no onset is given. A clear window, in which it stays under 1 just above the plasmon, is looked for only where the plasmon lies under 5 eV.", "At 633 nm, by axis, ε is −8.0 + 10i at 51° from a, −7.0 + 21i along b and −0.63 + 14i at 30° from c. Depending on the polarisation, the reflectance runs from 49 to 63%, a contrast of 14 points.", "The absorption of a small sphere of it in water has no strong, clear peak between 0.5 and 5 eV, but rises to 53 μm² per μm³ by 5 eV. The sphere's plasmon needs ε₁ near −3.5 and a small ε₂.", "From 6.94 eV to 7.87 eV, ε₁ is negative for one polarisation and positive for another, and that is the widest of several such stretches. But to count as hyperbolic it has to be larger in size than ε₂ in both, and no such range is 0.05 eV wide. Within that stretch it comes nearest at 7.52 eV, where ε is −1.9 + 4.0i at 30° from c and 0.40 + 4.2i at 51° from a."]}, "run_times": {"this_property": ["r²SCAN single point with independent-particle optics (9 atoms, 375 k-points, 129 bands, k·p interpolation between the k-points): 48 s on 16 vCPUs (AMD EPYC)."]}}